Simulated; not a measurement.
{"formula": "GaS", "space_group": "P6_3/mmc", "property": "sound speeds, the Debye temperature, and rough estimates of the thermal conductivity", "method": {"name": "Christoffel's equation for sound, starting from the crystal as relaxed in PBE", "program": "dft", "in_general": "The elastic constants, from strained cells in the ground state's own method, give the speeds and the Debye temperature. Cahill's model gives the conductivity of a glass, and Slack's formula a rough one for the crystal, with no scattering calculated and the anharmonicity guessed from Poisson's ratio. In our test on 51 measured crystals, with r²SCAN's elastic constants, Slack's was typically off by a factor of 2.6, either way. The ground state's own program gives the stresses. Our own scripts fit the elastic constants to them, and apply the published formulas."}, "caution": "Some of these results are doubtful; see the notes after them.", "structure": {"cell": {"a": 3.63, "c": 17.78}, "sites": [["Ga", "4f", "1/3", "2/3", 0.1805], ["S", "4f", "1/3", "2/3", 0.6196]], "relaxed_in": "PBE", "starting_structure": "a measured one from the Crystallography Open Database"}, "values": {"longitudinal_sound_speed_of_a_polycrystal_in_km/s": null, "shear_sound_speed_of_a_polycrystal_in_km/s": null, "Debye_mean_of_the_sound_speeds_in_km/s": null, "highest_sound_speed_in_any_direction_in_km/s": null, "lowest_sound_speed_in_any_direction_in_km/s": null, "acoustic_impedance_of_a_polycrystal_in_MRayl": null, "Debye_temperature_from_the_elastic_constants_in_K": null, "least_lattice_thermal_conductivity_at_300_K_by_Cahill's_model_in_W/(m_K)": null, "lattice_thermal_conductivity_at_300_K_by_Slack's_formula_in_W/(m_K)": null}, "notes_on_the_results": {"notes": ["Sound, from the elastic constants by the DFT code's PBE: there are no speeds to give.", "Elastic constants in GPa (atoms relaxed under strains of about 1%, x along a and y in the plane of a and b): C₁₁ = 92.2, C₁₂ = 21.5, C₁₃ = 0.8, C₃₃ = 2.1, C₄₄ = 0.3.", "Hill's mean would give a bulk modulus of 13.9 GPa and a shear modulus of 9.4 GPa. Those may be far off, and don't count as results, since the strain ε₄ costs too little to tell whether the crystal is mechanically stable."]}, "run_times": {"this_calculation": ["PBE relaxation in a fixed cell for the elastic constants, 5 runs (8 atoms, 128 k-points): from 3 s (1 step) to 32 s (5 steps) on 4 vCPUs (Intel Xeon), summing to 85 s."]}}